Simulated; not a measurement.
{"formula": "LaScO3", "space_group": "P6_3/mmc", "property": "Bader charges", "method": {"name": "r²SCAN, with Bader's analysis of the density", "program": "our DFT code", "known_error": "In our tests on over 100 crystals, our DFT code's and VASP's mean charges of an element differed by 0.01 e in the median, and by about 0.3 e at most, in perchlorates, where our DFT code's match a calculation with all the electrons."}, "notes": ["A Bader charge is not an oxidation state: in a salt it's usually smaller, and in an alloy it also counts how the atoms share the space.", "Our own script averages the atoms' charges, and gives any maximum of the density on a bond between two like atoms of a non-metal or metalloid to those atoms.", "The remaining notes are on the crystal's structure and ground state.", "The gap in r²SCAN is typically 20 to 30% too narrow, by our tests."], "structure": {"cell": {"a": 3.759, "c": 12.324}, "sites": [["La", "2a", 0, 0, 0], ["Sc", "2c", "1/3", "2/3", 0.25], ["O", "2b", 0, 0, 0.25], ["O", "4f", "1/3", "2/3", 0.0859]], "relaxed_in": "r²SCAN", "starting_structure": "a calculated one from the Alexandria database"}, "values": {"mean_charges_e": {"La": 2.14, "Sc": 2.08, "O": -1.4}, "mean_basin_volumes_Å3": {"La": 17.9, "Sc": 9.8, "O": 15.9}}, "ground_state": {"method": "r²SCAN", "program": "our DFT code", "energy_above_hull_meV_per_atom": 105, "magnetic_order": "none"}, "notes_on_the_results": {"notes": ["The remaining notes are on the crystal's structure and ground state.", "The crystal lies 105 meV per atom above another structure of this formula, a measured one (COD 1532823) in space group Pnma."]}, "run_times": {"this_property": ["Our DFT code, r²SCAN single point with Bader charges (10 atoms, 300 k-points): 7 s on 4 vCPUs (AMD EPYC)."]}}